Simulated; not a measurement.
{"formula": "Y3Os8B6", "space_group": "Fmmm", "property": "optical response and colour of a metal", "method": {"name": "r²SCAN", "program": "dft", "known_error": "In our tests on 21 metals, its reflectance near 633 nm missed the measured one by 4 percentage points in the median, but by 19 to 28 in copper, TiN and AuAl₂, and in an earlier test by 38 in VN."}, "notes": ["The spectrum is that of independent particles, without local fields or spin–orbit coupling. The free electrons' damping isn't calculated, but taken as 0.1 eV. The transitions between bands are smeared by 0.1 eV, and their lifetimes, which would smooth peaks and dips, are left out.", "A reflectance is a flat surface's at normal incidence, and the colour is that of its mirror reflection in daylight. They and ε are means over polarisations. The film is free-standing and has that mean ε, and the sunlight is AM1.5G. The sphere is far smaller than the wavelength, and a value for a range is a mean over photon energy.", "The lowest plasmon is taken as the first energy at which ε₁ rises through zero with an ε₂ under 2, or under 5 if that zero is sharp. The strongest peak of energy loss can lie far higher. Over 8 eV ε₁ often grazes zero, so the plasmon can be many eV wide, and another zero could have counted. Its energy hasn't been tested against measurement."], "structure": {"cell": {"a": 5.497, "b": 9.509, "c": 17.643}, "sites": [["Y", "4a", 0, 0, 0], ["Y", "8i", 0, 0, 0.179], ["Os", "8f", 0.25, 0.25, 0.25], ["Os", "8i", 0, 0, 0.4202], ["Os", "16j", 0.25, 0.25, 0.09], ["B", "8h", 0, 0.318, 0], ["B", "16m", 0, 0.1509, 0.3252]], "relaxed_in": "r²SCAN", "starting_structure": "a calculated one from the Materials Project"}, "values": {"unscreened_plasma_energy_of_free_electrons_eV": 3.05, "least_unscreened_plasma_energy_over_polarisations_eV": 2.76, "polarisation_of_plasmon_and_onset": "along a", "lowest_plasmon_eV": 22.32, "interband_onset_eV": null, "reflectance_percent": {"450 nm": 42, "550 nm": 52, "633 nm": 60, "650 nm": 60}, "permittivity_at_633_nm": {"ε1": -5.9, "ε2": 20}, "interband_ε2": {"0.5 eV": 88, "0.75 eV": 57, "1 eV": 46, "1.25 eV": 34, "1.5 eV": 25, "2 eV": 18, "3 eV": 13, "5 eV": 9.0}, "plasmonic_quality_−ε1/ε2_at_633_nm": 0.3, "colour_CIELAB": {"L*": 77, "a*": 4, "b*": 10, "C*": 11}, "sunlight_absorbed_by_an_opaque_piece_percent": 41, "daylight_through_a_10_nm_film_percent": 30, "width_of_hyperbolic_range_eV": 0.0, "absorption_of_a_small_sphere_in_water_um2_per_um3": {"400 to 700 nm": 17, "700 to 1350 nm": 4.8}, "mean_interband_ε2_from_800_to_2500_nm": 46}, "ground_state": {"method": "r²SCAN", "program": "dft", "energy_above_hull_meV_per_atom": 60, "magnetic_order": "none"}, "notes_on_the_results": {"notes": ["The free electrons' plasma energy is 3.05 eV (3.2 along a, 2.8 along b and 3.2 along c). The plasmon is given for light polarised along a, where the crystal conducts best. That polarisation's ε₁ first rises through zero at 2.60 eV, but with an ε₂ of 9.4 that is too damped to count as a plasmon. The lowest zero that is sharp, or has little loss, is the plasmon at 22.32 eV.", "For light polarised along a, the ε₂ of the transitions between bands is already over 1 at 0.3 eV, the lowest energy that is looked at, so no onset is given. A clear window, in which it stays under 1 just above the plasmon, is looked for only where the plasmon lies under 5 eV.", "At 633 nm, depending on the polarisation, it reflects 64% along a, 55% along b and 61% along c, a contrast of 9 points.", "The absorption of a small sphere of it in water has no strong, clear peak between 0.5 and 5 eV, but rises to 50 μm² per μm³ by 5 eV. The sphere's plasmon needs ε₁ near −3.5 and a small ε₂.", "From 6.51 eV to 8 eV, the highest that is looked at, ε₁ is negative for one polarisation and positive for another, and that is the widest of several such stretches. But to count as hyperbolic it has to be larger in size than ε₂ in both, and no such range is 0.05 eV wide. Within that stretch it comes nearest at 7.56 eV, where ε is 0.94 + 6.0i along a, 1.5 + 7.4i along b and −1.8 + 9.1i along c."]}, "run_times": {"this_property": ["r²SCAN single point with independent-particle optics (17 atoms, 288 k-points, 127 empty bands): 22 min on 16 vCPUs (AMD EPYC)."]}}